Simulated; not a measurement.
{"material": "amorphous SiO₂/largely crystalline HfO₂ with an oxide layer of 50% C and 50% Ca", "family": "dipole layers between amorphous silica and largely crystalline hafnia", "design": {"dopant": "C", "codopant": "Ca", "share": 50}, "added_cations_1e14_per_cm2": {"C": 3.63, "Ca": 3.63}, "method": "Learned potentials made this structure. NEP89 quenched the two films, and PET-MAD relaxed them, and then, with every mass set to 25 u, melted the middle of the stack at 5000 K, held it at 3200 K for 4.5 ps, cooled it to 1400 K in 9 ps and then to 100 K, and relaxed it. r²SCAN at 500 eV (PAW, Γ point, dipole correction) then relaxed it for up to 12 steps, towards 0.12 eV/Å. Atoms tagged 0 stayed where the potentials put them, and those tagged 2 moved as one body. The undoped stacks' and crystalline oxides' values were calculated beforehand in the DFT code, with the same PAW files. A threshold shift is the vacuum step of a blank, which is the same stack with a layer of HfO₂, less this stack's. In trials with C alone, no chain of bonds joined the silica to the hafnia in 12 of 16 cells. The shift of such a cell is that of two separate faces with the oxide between them, and not of a bonded gate stack. About half of the carbon was free CO₂.", "check_against_measurements": "This method missed its check: for six elements, differences between mean shifts were 0.32 V off, where 0.25 was allowed and predicting no change gives 0.44. That supports a large change's direction, and not its size. The other quantities are unchecked. No measured shift was compared for C. No measured shift was compared for Ca.", "limits": "There is no silicon channel, gate metal or fixed charge, and the layer was put at the interface by hand. The potentials have no explicit long-range electrostatics. PET-MAD's energies favour large dipoles more than r²SCAN's do, so it probably exaggerates differences between layers. The slab's free faces can set its gap. The melt's height is fixed by an assumed volume for each oxide, which the added thickness mostly repeats.", "note": "This is one small glass. Its step scatters from glass to glass by 0.6 to 1.2 V, depending on the layer, so only the mean of many is a prediction. A state's shares are as the DFT code divides it among the atoms, and another division would give other shares.", "zero_of_the_shifts": "The blank only adds HfO₂ to HfO₂, which should shift nothing, yet its vacuum step lies 0.26 ± 0.05 V from that of the stack with no layer, for an unknown cause. So the zero of these shifts is unsure by about that much, and those from the blank were mostly more negative than the measured ones.", "threshold_shift_of_all_cells_V": {"mean": -0.777, "standard_error": 0.092, "cells": 124, "mean_from_the_stack_with_no_layer": -0.517}, "r2SCAN": {"vacuum_step_hafnia_less_silica_eV": -0.441, "slab_gap_eV": 4.122, "highest_filled_state_shares": {"O": 0.95, "Si": 0.0, "Hf": 0.05, "C": 0.0, "Ca": 0.0}, "lowest_empty_state_shares": {"O": 0.55, "Si": 0.05, "Hf": 0.31, "C": 0.03, "Ca": 0.06}, "threshold_shift_V": -0.585, "largest_force_left_eV_per_angstrom": 0.055, "dopants": {"C": {"effective_coordination_number": 2.63, "oxygen_bond_angstrom": 1.249, "share_of_its_oxygens_on_Si": 0.09, "share_of_its_oxygens_on_Hf": 0.45}, "Ca": {"effective_coordination_number": 4.23, "oxygen_bond_angstrom": 2.285, "share_of_its_oxygens_on_Si": 0.39, "share_of_its_oxygens_on_Hf": 0.44}}, "Si_O_Si_bridges": 46, "oxygens_on_one_Si": 5, "O_O_bonds": 0}, "structure_from_the_learned_potentials": {"cell_angstrom": [10.5, 10.5, 30.0], "elements": "O Si O Si O O O O O O Si O Si O O O O Si O Si O O O Si O O Si O O O O Si Si Si O O Si O Si O O O O O O O Si Si Si O Si O Si Si O Si O O O O Si O Si Si O O O O O O Si O O Hf O O O O O O O Hf O O Hf O O Hf Hf Hf Hf O O O O O Hf O O O O O Hf O Hf Hf Hf O Hf O Hf Hf O O O Hf O Hf Hf O O O O Hf O O O O O O Hf O O Hf O O Hf O O Hf Hf O O O C O O O O O Ca O O C Ca C O Ca O C O O Ca O", "tags": "10001100010110110101101110011001111100011100111000100111100001000000010011211212221112221112221121211221212112211211211221221222211222112112221111111111111111111111", "positions_angstrom": [[9.308, 2.733, 11.019], [8.499, 0.38, 6.705], [6.005, 5.307, 8.298], [9.253, 5.872, 7.24], [4.279, 0.196, 11.833], [6.872, 3.719, 10.275], [2.183, 1.842, 8.486], [8.112, 10.235, 8.148], [0.698, 2.908, 6.566], [6.466, 8.803, 9.283], [9.8, 2.844, 7.413], [9.727, 5.443, 10.685], [10.326, 1.71, 10.287], [5.594, 0.103, 7.679], [2.952, 3.332, 12.361], [6.544, 1.928, 12.266], [1.512, 9.627, 8.155], [6.657, 8.161, 10.721], [10.091, 1.973, 8.749], [9.363, 6.933, 10.132], [4.322, 3.822, 10.072], [7.318, 10.379, 5.693], [6.144, 0.716, 10.167], [3.982, 4.342, 11.621], [6.767, 9.382, 11.808], [7.854, 5.862, 6.408], [1.434, 7.113, 6.391], [1.836, 9.849, 11.488], [3.658, 8.172, 12.506], [1.994, 0.681, 6.126], [9.397, 4.352, 7.779], [3.122, 9.701, 12.499], [0.221, 9.482, 11.449], [1.386, 2.826, 12.492], [0.356, 4.086, 12.578], [5.42, 7.137, 10.936], [5.011, 2.874, 6.49], [5.503, 6.865, 6.19], [4.252, 7.87, 6.198], [7.987, 7.291, 10.906], [3.019, 8.058, 10.031], [10.005, 0.16, 10.589], [9.069, 6.907, 8.504], [4.816, 9.271, 5.482], [10.446, 8.063, 10.643], [3.294, 5.787, 11.479], [6.759, 3.493, 11.903], [2.5, 8.381, 8.546], [2.096, 2.129, 6.882], [8.59, 2.023, 6.683], [3.837, 7.276, 11.184], [5.71, 4.23, 5.909], [5.738, 3.947, 9.174], [9.486, 4.199, 11.701], [8.062, 4.259, 12.516], [5.98, 0.38, 11.946], [4.417, 6.994, 15.51], [1.685, 7.072, 8.011], [0.053, 6.23, 6.272], [9.991, 10.393, 6.399], [1.025, 9.971, 6.625], [5.406, 4.296, 12.39], [6.66, 10.376, 8.861], [6.28, 5.552, 6.697], [3.852, 8.416, 7.665], [5.303, 1.534, 5.608], [3.381, 3.003, 6.456], [5.571, 2.79, 8.035], [1.128, 8.597, 5.796], [1.263, 2.091, 11.012], [5.718, 0.02, 6.056], [2.946, 6.941, 5.705], [2.934, 3.812, 17.625], [6.622, 1.326, 20.275], [6.422, 9.307, 22.698], [1.093, 5.436, 20.771], [8.161, 7.486, 16.041], [6.419, 4.06, 22.699], [6.036, 10.491, 13.678], [8.172, 3.734, 24.51], [8.172, 8.985, 24.511], [4.67, 5.174, 22.993], [2.341, 3.186, 20.012], [1.349, 0.18, 20.743], [10.294, 7.827, 16.821], [9.92, 9.308, 22.695], [1.178, 1.292, 24.458], [8.17, 10.423, 22.985], [1.883, 9.75, 17.816], [2.993, 1.37, 20.388], [0.896, 0.01, 14.622], [9.924, 1.334, 22.504], [4.672, 1.292, 24.457], [2.918, 4.061, 22.7], [9.849, 6.169, 15.51], [7.195, 0.6, 15.433], [4.672, 10.422, 22.986], [4.686, 0.114, 20.891], [1.169, 3.732, 24.518], [2.905, 5.859, 19.033], [3.097, 8.53, 18.88], [6.421, 6.584, 22.508], [2.92, 7.838, 24.089], [9.902, 1.219, 19.154], [2.92, 2.585, 24.085], [1.319, 4.544, 18.864], [9.921, 2.588, 24.086], [0.009, 6.258, 18.368], [9.94, 9.824, 20.225], [1.166, 8.985, 24.512], [1.171, 5.172, 22.992], [9.843, 6.612, 20.341], [1.075, 1.803, 13.68], [2.923, 1.338, 22.498], [8.162, 0.097, 20.919], [2.688, 7.196, 20.486], [4.667, 3.732, 24.513], [4.262, 4.229, 19.206], [6.26, 6.482, 20.305], [9.924, 4.057, 22.699], [8.164, 1.295, 24.455], [0.867, 8.077, 20.612], [1.177, 6.544, 24.462], [1.17, 10.424, 22.984], [0.014, 9.302, 18.305], [2.925, 6.588, 22.505], [2.919, 9.312, 22.703], [9.92, 6.584, 22.508], [8.173, 6.544, 24.463], [8.779, 8.201, 20.03], [4.935, 9.284, 19.318], [6.419, 1.334, 22.499], [4.672, 8.982, 24.511], [6.422, 7.836, 24.09], [3.343, 0.56, 18.526], [10.086, 3.404, 18.9], [9.921, 7.84, 24.087], [1.663, 8.251, 16.504], [4.692, 5.275, 20.909], [6.419, 2.587, 24.083], [8.173, 5.174, 22.99], [4.671, 6.541, 24.467], [6.187, 7.808, 18.732], [4.932, 2.506, 19.944], [3.481, 6.5, 15.016], [8.092, 5.614, 20.794], [8.156, 2.553, 19.595], [4.68, 7.871, 20.779], [5.146, 1.482, 15.13], [1.703, 0.624, 16.337], [6.258, 6.491, 16.96], [9.964, 9.44, 15.57], [10.213, 9.563, 12.979], [8.574, 6.248, 15.622], [3.53, 1.512, 9.968], [6.124, 0.768, 14.804], [5.923, 5.163, 18.664], [8.153, 9.363, 14.267], [2.586, 5.978, 14.524], [9.381, 2.37, 19.234], [2.676, 9.949, 13.999], [6.266, 0.185, 18.781], [3.511, 1.911, 16.592], [7.728, 5.36, 15.488]]}, "structure_after_r2SCAN": {"cell_angstrom": [10.5, 10.5, 30.0], "elements": "O Si O Si O O O O O O Si O Si O O O O Si O Si O O O Si O O Si O O O O Si Si Si O O Si O Si O O O O O O O Si Si Si O Si O Si Si O Si O O O O Si O Si Si O O O O O O Si O O Hf O O O O O O O Hf O O Hf O O Hf Hf Hf Hf O O O O O Hf O O O O O Hf O Hf Hf Hf O Hf O Hf Hf O O O Hf O Hf Hf O O O O Hf O O O O O O Hf O O Hf O O Hf O O Hf Hf O O O C O O O O O Ca O O C Ca C O Ca O C O O Ca O", "tags": "10001100010110110101101110011001111100011100111000100111100001000000010011211212221112221112221121211221212112211211211221221222211222112112221111111111111111111111", "positions_angstrom": [[9.361, 2.854, 10.999], [8.499, 0.38, 6.705], [6.005, 5.307, 8.298], [9.253, 5.872, 7.24], [4.313, 0.255, 11.751], [6.902, 3.767, 10.246], [2.183, 1.842, 8.486], [8.112, 10.235, 8.148], [0.698, 2.908, 6.566], [6.446, 8.831, 9.329], [9.8, 2.844, 7.413], [9.779, 5.553, 10.676], [10.358, 1.794, 10.297], [5.594, 0.103, 7.679], [3.004, 3.405, 12.365], [6.643, 2.001, 12.212], [1.512, 9.627, 8.155], [6.686, 8.238, 10.787], [10.091, 1.973, 8.749], [9.395, 7.031, 10.127], [4.338, 3.862, 10.077], [7.318, 10.379, 5.693], [6.184, 0.769, 10.142], [4.035, 4.404, 11.627], [6.803, 9.488, 11.85], [7.854, 5.862, 6.408], [1.434, 7.113, 6.391], [1.892, 9.942, 11.438], [3.653, 8.262, 12.507], [1.994, 0.681, 6.126], [9.397, 4.352, 7.779], [3.154, 9.807, 12.484], [0.277, 9.566, 11.492], [1.426, 2.942, 12.447], [0.419, 4.219, 12.547], [5.459, 7.214, 11.025], [5.011, 2.874, 6.49], [5.503, 6.865, 6.19], [4.252, 7.87, 6.198], [8.03, 7.391, 10.91], [3.045, 8.062, 10.022], [10.033, 0.267, 10.674], [9.069, 6.907, 8.504], [4.816, 9.271, 5.482], [10.471, 8.178, 10.618], [3.343, 5.845, 11.51], [6.824, 3.572, 11.877], [2.5, 8.381, 8.546], [2.096, 2.129, 6.882], [8.59, 2.023, 6.683], [3.865, 7.342, 11.213], [5.71, 4.23, 5.909], [5.738, 3.947, 9.174], [9.54, 4.315, 11.69], [8.111, 4.361, 12.486], [5.993, 0.479, 11.921], [4.033, 7.668, 15.618], [1.685, 7.072, 8.011], [0.053, 6.23, 6.272], [9.991, 10.393, 6.399], [1.025, 9.971, 6.625], [5.465, 4.352, 12.373], [6.66, 10.376, 8.861], [6.28, 5.552, 6.697], [3.852, 8.416, 7.665], [5.303, 1.534, 5.608], [3.381, 3.003, 6.456], [5.571, 2.79, 8.035], [1.128, 8.597, 5.796], [1.307, 2.233, 10.953], [5.718, 0.02, 6.056], [2.946, 6.941, 5.705], [3.004, 4.699, 17.507], [6.662, 2.305, 20.17], [6.477, 10.324, 22.592], [1.174, 6.417, 20.661], [8.075, 8.344, 16.148], [6.474, 5.077, 22.593], [5.939, 10.702, 13.665], [8.227, 4.751, 24.404], [8.227, 10.002, 24.404], [4.725, 6.191, 22.886], [2.392, 4.169, 19.92], [1.407, 1.169, 20.587], [10.109, 8.768, 16.918], [9.976, 10.325, 22.588], [1.233, 2.308, 24.351], [8.225, 11.44, 22.878], [1.909, 10.662, 17.819], [3.065, 2.362, 20.297], [1.03, 0.245, 14.732], [9.979, 2.35, 22.397], [4.727, 2.308, 24.351], [2.973, 5.078, 22.594], [9.746, 7.046, 15.533], [7.096, 1.107, 15.303], [4.727, 11.439, 22.879], [4.747, 1.099, 20.78], [1.224, 4.749, 24.411], [2.946, 6.801, 18.874], [3.199, 9.4, 18.657], [6.476, 7.601, 22.402], [2.975, 8.855, 23.983], [9.917, 2.195, 19.032], [2.975, 3.602, 23.978], [1.378, 5.477, 18.752], [9.976, 3.604, 23.979], [0.034, 7.198, 18.304], [9.971, 10.834, 20.145], [1.221, 10.002, 24.405], [1.226, 6.189, 22.886], [9.906, 7.583, 20.269], [1.087, 1.909, 13.587], [2.978, 2.355, 22.391], [8.201, 1.086, 20.812], [2.765, 8.125, 20.362], [4.722, 4.749, 24.407], [4.318, 5.198, 19.092], [6.31, 7.471, 20.182], [9.979, 5.074, 22.592], [8.219, 2.312, 24.348], [0.976, 9.053, 20.466], [1.232, 7.561, 24.355], [1.225, 11.441, 22.878], [0.008, 10.311, 18.233], [2.98, 7.605, 22.399], [2.974, 10.329, 22.596], [9.975, 7.6, 22.401], [8.228, 7.56, 24.357], [8.856, 9.171, 19.882], [4.977, 10.268, 19.189], [6.474, 2.351, 22.392], [4.727, 9.998, 24.404], [6.477, 8.852, 23.983], [3.382, 1.486, 18.452], [10.121, 4.375, 18.777], [9.976, 8.857, 23.98], [1.476, 9.22, 16.36], [4.706, 6.295, 20.783], [6.474, 3.603, 23.976], [8.228, 6.19, 22.884], [4.726, 7.558, 24.361], [6.217, 8.781, 18.606], [4.971, 3.486, 19.851], [3.039, 7.241, 15.173], [8.139, 6.614, 20.688], [8.181, 3.544, 19.469], [4.725, 8.877, 20.66], [4.996, 1.831, 14.947], [1.862, 1.339, 16.209], [6.077, 7.454, 16.826], [9.785, 10.269, 15.561], [10.334, 9.622, 13.033], [8.48, 7.134, 15.616], [3.499, 1.562, 9.995], [6.006, 1.132, 14.698], [5.971, 6.136, 18.554], [8.179, 9.896, 14.157], [2.093, 6.772, 14.717], [9.403, 3.35, 19.108], [2.776, 10.123, 13.973], [6.311, 1.175, 18.672], [3.573, 2.739, 16.477], [7.59, 6.32, 15.333]]}, "run_times": ["melt and quench of 2 cells with the learned potential PET-MAD, 64 runs (164 atoms): 2,156 to 4,932 s each on 4 vCPUs (AMD EPYC, Intel Xeon).", "r²SCAN relaxation, 125 runs (164 atoms): 141 to 1,114 s each on 16 vCPUs (AMD EPYC, Intel Xeon).", "HSE06 single point, 4 runs (164 atoms): 451 to 696 s each on 16 vCPUs (AMD EPYC)."]}